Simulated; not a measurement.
{"material": "amorphous Y₀.₈Ti₀.₂O₁.₆ on GaN", "family": "amorphous insulators on GaN and silicon carbide", "design": {"channel": "GaN", "host": "Y", "guest": "Ti", "share": 0.2, "nitrogen": 0}, "what": "one cell of amorphous Y₀.₈Ti₀.₂O₁.₆", "formula": "Ti8Y32O64", "method": "Quenched from the melt with the learned potential PET-MAD, which also gave the vibrations, and relaxed with its cell in r²SCAN (our DFT code). The gap with vibrations is from one snapshot, so its difference from the gap at rest is noisy. A gap is at Γ. It passes over one filled level for every 20 anions, and up to as many empty ones that are spread over fewer than ten atoms. The optical permittivity is from r²SCAN in VASP.", "check_against_measurements": {"summary": "Barriers for holes were compared with 18 photoemission values from three groups, mostly of simple oxides on GaN. A change of insulator within one group's values was 0.63 eV off, against 1.03 eV for predicting no change, but among the metal oxides alone it was hardly better than predicting no change. Barriers for electrons failed the same check (1.6 eV off, no better than no change), and oxynitrides, the interface's own dipole and the other properties are unchecked.", "properties": {"barrier for holes": {"bar": "missed, with an error in a change of 0.63 eV, where 0.5 was allowed and predicting no change gives 1.03", "least_change_taken_as_resolved": "0.65 eV"}}, "failed": {"barrier for electrons": "an error in a change of 1.63 eV, against a bar of 0.50 and 1.60 for predicting no change"}}, "known_limit": "Against 12 measured cases on GaN and SiC, ten of this method's conduction edges were within about 0.8 eV, as often high as low. MgO's was about 3 eV too low, and that of an oxide of Al and Ti 1.5 eV too high. So a change in the barrier for electrons between insulators was no better than predicting none.", "caveats": ["By our own rule, a cell is partly crystallised if its cations' strongest Bragg peak is over half a perfect crystal's. Glassy ones have 0.15 to 0.4 of it, and some lie between.", "The hybrid's gaps of these glasses can miss those of real films by about 2 eV either way. Silica's is 9.9 eV against a measured 8.9 (Afanas'ev and Stesmans, 2000), and MgO's barriers on GaN are 2.3 eV for holes and 0.1 for electrons, against a measured 1.2 and 2.8 (Supardan and colleagues, 2019)."], "quench_ps": 13.8, "partly_crystallised": false, "density_g_cm3": 4.647, "optical_permittivity_zz": 3.869, "gap_ev": {"r2scan": 3.929, "hse06": 5.152, "dielectric_dependent_pbe0": 5.793, "dielectric_dependent_pbe0_with_vibrations": 5.729}, "cations": {"Ti": {"anions_around": 5.25, "median_bond_angstrom": 1.903}, "Y": {"anions_around": 6.344, "median_bond_angstrom": 2.29}}, "largest_force_left_ev_angstrom": 0.025, "structure_from_learned_potential": {"lattice_angstrom": [[11.614, 0.0, 0.0], [0.0, 11.614, 0.0], [0.0, 0.0, 11.614]], "sites_fractional": [["O", 0.268, 0.175, 0.6093], ["Y", 0.5554, 0.2267, 0.3841], ["Y", 0.3721, 0.9964, 0.3634], ["Y", 0.7737, 0.0236, 0.8856], ["O", 0.9688, 0.7951, 0.5795], ["O", 0.1428, 0.8483, 0.7248], ["O", 0.5589, 0.386, 0.9706], ["Y", 0.8287, 0.3195, 0.3006], ["Ti", 0.4489, 0.2931, 0.8949], ["Y", 0.4019, 0.8044, 0.1368], ["O", 0.0241, 0.3811, 0.4942], ["O", 0.5854, 0.8702, 0.1614], ["Y", 0.9565, 0.4544, 0.6754], ["Y", 0.339, 0.4311, 0.3875], ["O", 0.2452, 0.623, 0.8897], ["O", 0.3312, 0.3975, 0.5737], ["O", 0.7794, 0.8877, 0.4706], ["O", 0.3718, 0.2107, 0.3626], ["Y", 0.8784, 0.9607, 0.6113], ["O", 0.4605, 0.1695, 0.7969], ["Y", 0.1544, 0.4134, 0.1434], ["Ti", 0.5724, 0.79, 0.8377], ["O", 0.5331, 0.4268, 0.3636], ["O", 0.0238, 0.8107, 0.3053], ["O", 0.497, 0.7688, 0.7069], ["Y", 0.8822, 0.7342, 0.4218], ["O", 0.5216, 0.2113, 0.5824], ["Y", 0.8718, 0.722, 0.8763], ["O", 0.0229, 0.3211, 0.0173], ["Y", 0.6897, 0.4852, 0.8397], ["O", 0.7241, 0.4201, 0.1558], ["O", 0.0746, 0.6023, 0.6812], ["Y", 0.3456, 0.2125, 0.1752], ["O", 0.8921, 0.8969, 0.7925], ["O", 0.6781, 0.6754, 0.8804], ["O", 0.1649, 0.4893, 0.3192], ["O", 0.1784, 0.0407, 0.4007], ["Y", 0.2402, 0.5072, 0.7293], ["O", 0.9658, 0.4373, 0.2361], ["O", 0.7269, 0.0708, 0.684], ["O", 0.6089, 0.9389, 0.8315], ["Y", 0.2044, 0.6933, 0.3344], ["Y", 0.0817, 0.1936, 0.4665], ["O", 0.4041, 0.0311, 0.1169], ["Y", 0.9187, 0.8205, 0.1368], ["O", 0.7871, 0.8756, 0.0104], ["Ti", 0.015, 0.492, 0.3871], ["O", 0.2383, 0.8715, 0.9609], ["O", 0.6488, 0.1445, 0.9807], ["Ti", 0.6955, 0.2818, 0.054], ["O", 0.0276, 0.7762, 0.9805], ["O", 0.5193, 0.637, 0.1419], ["Y", 0.5224, 0.0222, 0.6791], ["O", 0.7812, 0.3512, 0.9428], ["O", 0.1626, 0.229, 0.1864], ["O", 0.7233, 0.2973, 0.4534], ["O", 0.1641, 0.0957, 0.852], ["O", 0.4379, 0.8226, 0.3372], ["O", 0.0554, 0.6332, 0.446], ["Y", 0.5898, 0.0527, 0.1404], ["O", 0.6789, 0.4416, 0.6608], ["O", 0.3474, 0.6096, 0.4118], ["O", 0.033, 0.0681, 0.5931], ["O", 0.607, 0.6886, 0.4722], ["O", 0.4646, 0.7843, 0.9465], ["Y", 0.7252, 0.2524, 0.6344], ["Y", 0.6734, 0.7232, 0.0905], ["Y", 0.5276, 0.4569, 0.1684], ["Y", 0.0642, 0.9417, 0.8863], ["O", 0.569, 0.0427, 0.3345], ["O", 0.3824, 0.3789, 0.7849], ["Ti", 0.1617, 0.6804, 0.0088], ["Y", 0.3164, 0.7822, 0.8053], ["O", 0.3399, 0.2375, 0.9848], ["Ti", 0.1119, 0.9434, 0.2893], ["O", 0.2874, 0.6733, 0.6508], ["Y", 0.4191, 0.7424, 0.5206], ["O", 0.9435, 0.0895, 0.9444], ["O", 0.5562, 0.2464, 0.1792], ["O", 0.8465, 0.6507, 0.0538], ["Ti", 0.3821, 0.2686, 0.6462], ["Y", 0.0315, 0.2363, 0.8449], ["O", 0.2464, 0.6799, 0.1411], ["Y", 0.8986, 0.4712, 0.0467], ["O", 0.0753, 0.5558, 0.0417], ["O", 0.7983, 0.2028, 0.15], ["O", 0.2084, 0.8153, 0.4932], ["O", 0.8462, 0.5334, 0.4265], ["O", 0.0345, 0.9814, 0.1562], ["O", 0.105, 0.3821, 0.7548], ["Y", 0.2203, 0.9885, 0.6131], ["O", 0.7778, 0.7638, 0.2563], ["O", 0.3562, 0.9645, 0.7583], ["O", 0.8882, 0.2815, 0.7166], ["Y", 0.6315, 0.8482, 0.3547], ["Y", 0.6609, 0.5123, 0.4796], ["Ti", 0.1142, 0.736, 0.6063], ["O", 0.4126, 0.9524, 0.5376], ["O", 0.8687, 0.5391, 0.8285], ["O", 0.3451, 0.4036, 0.1867], ["Y", 0.9919, 0.1642, 0.1298], ["O", 0.9599, 0.1886, 0.3285], ["O", 0.2442, 0.8858, 0.2459], ["Y", 0.3272, 0.0465, 0.923]]}, "structure_after_r2scan": {"lattice_angstrom": [[11.619, 0.256, -0.322], [0.256, 11.482, -0.188], [-0.322, -0.188, 11.405]], "sites_fractional": [["O", 0.3198, 0.1061, 0.5967], ["Y", 0.5748, 0.2106, 0.3898], ["Y", 0.3385, 0.9981, 0.4212], ["Y", 0.7714, 0.037, 0.899], ["O", 0.0154, 0.8629, 0.563], ["O", 0.1487, 0.8441, 0.7478], ["O", 0.5372, 0.3878, 0.9925], ["Y", 0.8039, 0.2818, 0.2503], ["Ti", 0.4554, 0.2691, 0.906], ["Y", 0.3781, 0.8524, 0.1416], ["O", 0.027, 0.3894, 0.49], ["O", 0.5697, 0.8553, 0.1848], ["Y", 0.9268, 0.4816, 0.6536], ["Y", 0.3338, 0.4299, 0.4047], ["O", 0.2465, 0.602, 0.9107], ["O", 0.3044, 0.3602, 0.5771], ["O", 0.7773, 0.8748, 0.5041], ["O", 0.3961, 0.1695, 0.3577], ["Y", 0.8683, 0.9648, 0.6405], ["O", 0.4412, 0.148, 0.7857], ["Y", 0.1472, 0.3959, 0.1567], ["Ti", 0.5569, 0.7844, 0.8464], ["O", 0.5279, 0.4097, 0.384], ["O", 0.0373, 0.8663, 0.3018], ["O", 0.4983, 0.6693, 0.7396], ["Y", 0.9078, 0.7681, 0.4213], ["O", 0.537, 0.2153, 0.5865], ["Y", 0.872, 0.7178, 0.8646], ["O", 0.0214, 0.3283, 0.9901], ["Y", 0.6502, 0.5188, 0.7949], ["O", 0.7564, 0.4045, 0.0929], ["O", 0.9846, 0.6653, 0.6986], ["Y", 0.3259, 0.1698, 0.1798], ["O", 0.8917, 0.8974, 0.8161], ["O", 0.6804, 0.6837, 0.8949], ["O", 0.1599, 0.5008, 0.3228], ["O", 0.1278, 0.0702, 0.4294], ["Y", 0.2508, 0.4772, 0.741], ["O", 0.9572, 0.4117, 0.245], ["O", 0.7291, 0.0894, 0.7048], ["O", 0.6436, 0.9086, 0.8144], ["Y", 0.2216, 0.7214, 0.3551], ["Y", 0.9755, 0.2064, 0.4783], ["O", 0.4274, 0.0297, 0.0868], ["Y", 0.9171, 0.8391, 0.1364], ["O", 0.7623, 0.9233, 0.0505], ["Ti", 0.0098, 0.4966, 0.3821], ["O", 0.255, 0.8812, 0.9672], ["O", 0.5893, 0.1617, 0.9601], ["Ti", 0.6824, 0.2943, 0.9966], ["O", 0.0346, 0.7678, 0.9774], ["O", 0.6213, 0.5764, 0.2327], ["Y", 0.5468, 0.0174, 0.6824], ["O", 0.7046, 0.33, 0.844], ["O", 0.1445, 0.2088, 0.1813], ["O", 0.7713, 0.2621, 0.4407], ["O", 0.1745, 0.0821, 0.8177], ["O", 0.3887, 0.8259, 0.3347], ["O", 0.0723, 0.6555, 0.4659], ["Y", 0.6191, 0.0348, 0.1358], ["O", 0.7092, 0.471, 0.6245], ["O", 0.3513, 0.6088, 0.4406], ["O", 0.001, 0.0971, 0.6309], ["O", 0.5961, 0.6992, 0.4808], ["O", 0.4749, 0.7693, 0.9742], ["Y", 0.7242, 0.2722, 0.6464], ["Y", 0.6742, 0.7108, 0.1169], ["Y", 0.5188, 0.4288, 0.1861], ["Y", 0.0719, 0.9432, 0.9054], ["O", 0.6392, 0.0452, 0.3226], ["O", 0.41, 0.3641, 0.7798], ["Ti", 0.1583, 0.6684, 0.0263], ["Y", 0.3086, 0.7554, 0.8238], ["O", 0.337, 0.2294, 0.9833], ["Ti", 0.0897, 0.0175, 0.2764], ["O", 0.2433, 0.6481, 0.6653], ["Y", 0.4308, 0.744, 0.5508], ["O", 0.9487, 0.1062, 0.8996], ["O", 0.6119, 0.258, 0.2035], ["O", 0.8536, 0.6699, 0.0542], ["Ti", 0.3918, 0.2391, 0.6428], ["Y", 0.0362, 0.2334, 0.7986], ["O", 0.2413, 0.7118, 0.1578], ["Y", 0.9036, 0.483, 0.0199], ["O", 0.0764, 0.5529, 0.071], ["O", 0.7878, 0.1765, 0.0693], ["O", 0.2533, 0.8481, 0.518], ["O", 0.8662, 0.568, 0.4367], ["O", 0.032, 0.9885, 0.1039], ["O", 0.0904, 0.4078, 0.7471], ["Y", 0.1626, 0.9927, 0.6232], ["O", 0.7929, 0.783, 0.2647], ["O", 0.4198, 0.897, 0.7699], ["O", 0.902, 0.2955, 0.6635], ["Y", 0.6224, 0.8621, 0.3789], ["Y", 0.6674, 0.5405, 0.431], ["Ti", 0.0993, 0.7306, 0.6249], ["O", 0.5025, 0.9308, 0.5205], ["O", 0.8475, 0.527, 0.8325], ["O", 0.3367, 0.375, 0.2068], ["Y", 0.9817, 0.1709, 0.0811], ["O", 0.9466, 0.1441, 0.2838], ["O", 0.2426, 0.994, 0.2402], ["Y", 0.3447, 0.0335, 0.9013]]}, "run_times": ["r²SCAN and HSE06 on the channel's crystal in our DFT code (4 atoms): 11 s on 16 vCPUs (Intel Xeon).", "melt, quench and vibrations of the glass with PET-MAD, 6 runs (104 atoms): 2,164 to 2,673 s each on 4 vCPUs (AMD EPYC).", "r²SCAN relaxation of the glass in our DFT code, 6 runs (104 atoms): 203 to 1,506 s each on 16 vCPUs (AMD EPYC, Intel Xeon).", "levels of the glass in our DFT code, once with HSE06 and twice with dielectric-dependent PBE0, 6 runs (104 atoms): 273 to 730 s each on 16 vCPUs (AMD EPYC, Intel Xeon).", "melt and quench of the insulator on the channel with PET-MAD, 10 runs (281 atoms): 1,304 to 1,877 s each on 16 vCPUs (AMD EPYC).", "r²SCAN relaxation of the stack in our DFT code, 10 runs (371 atoms): 334 to 1,432 s each on 16 vCPUs (AMD EPYC, Intel Xeon)."]}